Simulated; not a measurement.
{"series": "Ions by the loss of Cl from SiHₙFCl, in the gas", "what_changes": "the number of H ligands, n", "about": "These values are gathered from the members' own records, and the series may have further members that aren't given here. A pair of members is compared in the methods that have both. The methods disagree on it if two put it in opposite orders, each by more than any stated margin, and it's otherwise too close to tell if one is within that margin. Signs are counted likewise. A percentage is null where the mean size is within the margin. Agreement between methods doesn't show that they're right.", "quantities": [{"quantity": "the threshold at 0 K of dissociative attachment, with the electron on what is lost, in eV", "methods_and_checks": ["A threshold is the least energy that an electron has to bring for the parts at rest, with no barrier or resonance calculated, and a negative one means that the step gives out energy. Single points in PySCF, in a triple-zeta basis with diffuse functions (quadruple zeta for CCSD(T)), on ωB97X-D3(BJ) structures, with a shared spin–orbit shift and, unless the value is vertical, zero-point energy. A member may never have been made. Each ion has the lowest form that any start reached. Other isomers weren't searched for, and may lie lower. Thresholds of attachment aren't checked against measurements."], "members": [{"member": "e⁻ + SiFCl → SiF + Cl⁻", "ωB97M-V": 1.16, "PBE0-D3(BJ)": 1.08, "r²SCAN-D4": 1.08, "B2GP-PLYP-D3(BJ)": 1.07, "CCSD(T)": 1.09}, {"member": "e⁻ + SiHFCl → SiHF + Cl⁻", "ωB97M-V": -0.32, "PBE0-D3(BJ)": 0.05, "r²SCAN-D4": 0.18, "B2GP-PLYP-D3(BJ)": -0.11, "CCSD(T)": -0.2}, {"member": "e⁻ + SiH2FCl → SiH2F + Cl⁻", "ωB97M-V": 1.37, "PBE0-D3(BJ)": 1.27, "r²SCAN-D4": 1.22, "B2GP-PLYP-D3(BJ)": 1.31, "CCSD(T)": 1.37}], "agreement": {"margin": 0.05, "all methods": {"on_each_member's_sign": {"agree": 2, "disagree": 1}, "on_each_pair's_order": {"agree": 3, "disagree": 0}}, "PBE0-D3(BJ) against ωB97M-V": {"on_each_member's_sign": {"agree": 2, "disagree": 0, "too_close_to_tell": 1}, "on_each_pair's_order": {"agree": 3, "disagree": 0}, "mean_difference": 0.0633, "mean_absolute_difference_as_percent_of_the_mean_size": 19.3, "mean_absolute_difference_in_changes_between_members_as_percent_of_their_mean_size": 27.8}, "r²SCAN-D4 against ωB97M-V": {"on_each_member's_sign": {"agree": 2, "disagree": 1}, "on_each_pair's_order": {"agree": 3, "disagree": 0}, "mean_difference": 0.09, "mean_absolute_difference_as_percent_of_the_mean_size": 25.6, "mean_absolute_difference_in_changes_between_members_as_percent_of_their_mean_size": 38.5}, "B2GP-PLYP-D3(BJ) against ωB97M-V": {"on_each_member's_sign": {"agree": 3, "disagree": 0}, "on_each_pair's_order": {"agree": 3, "disagree": 0}, "mean_difference": 0.02, "mean_absolute_difference_as_percent_of_the_mean_size": 12.6, "mean_absolute_difference_in_changes_between_members_as_percent_of_their_mean_size": 17.8}, "CCSD(T) against ωB97M-V": {"on_each_member's_sign": {"agree": 3, "disagree": 0}, "on_each_pair's_order": {"agree": 3, "disagree": 0}, "mean_difference": 0.0167, "mean_absolute_difference_as_percent_of_the_mean_size": 6.7, "mean_absolute_difference_in_changes_between_members_as_percent_of_their_mean_size": 11.2}}}, {"quantity": "the threshold at 0 K of dissociative ionisation, in eV", "methods_and_checks": ["A threshold is the least energy that an electron has to bring for the parts at rest, with no barrier or resonance calculated, and a negative one means that the step gives out energy. Single points in PySCF, in a triple-zeta basis with diffuse functions (quadruple zeta for CCSD(T)), on ωB97X-D3(BJ) structures, with a shared spin–orbit shift and, unless the value is vertical, zero-point energy. A member may never have been made. Each ion has the lowest form that any start reached. Other isomers weren't searched for, and may lie lower. The check that follows covers only the members that are marked as within it. On 16 measured thresholds of dissociative ionisation (of halomethanes, three hydrides and three carbonyls), ωB97M-V is off by a mean of 0.25 eV (2.1%), which passes the limit of 3% that was set beforehand, as do its trends."], "members": [{"member": "e⁻ + SiFCl → SiF⁺ + Cl + 2 e⁻", "ωB97M-V": 11.9, "PBE0-D3(BJ)": 12.12, "r²SCAN-D4": 12.22, "B2GP-PLYP-D3(BJ)": 11.91, "CCSD(T)": 11.97}, {"member": "e⁻ + SiHFCl → SiHF⁺ + Cl + 2 e⁻", "ωB97M-V": 12.71, "PBE0-D3(BJ)": 12.89, "r²SCAN-D4": 12.96, "B2GP-PLYP-D3(BJ)": 12.72, "CCSD(T)": 12.81}, {"member": "e⁻ + SiH2FCl → SiH2F⁺ + Cl + 2 e⁻", "ωB97M-V": 12.9, "PBE0-D3(BJ)": 12.98, "r²SCAN-D4": 13.06, "B2GP-PLYP-D3(BJ)": 12.85, "CCSD(T)": 12.93}], "agreement": {"margin": 0.05, "all methods": {"on_each_member's_sign": {"agree": 3, "disagree": 0}, "on_each_pair's_order": {"agree": 3, "disagree": 0}}, "PBE0-D3(BJ) against ωB97M-V": {"on_each_member's_sign": {"agree": 3, "disagree": 0}, "on_each_pair's_order": {"agree": 3, "disagree": 0}, "mean_difference": 0.16, "mean_absolute_difference_as_percent_of_the_mean_size": 1.3, "mean_absolute_difference_in_changes_between_members_as_percent_of_their_mean_size": 14.0}, "r²SCAN-D4 against ωB97M-V": {"on_each_member's_sign": {"agree": 3, "disagree": 0}, "on_each_pair's_order": {"agree": 3, "disagree": 0}, "mean_difference": 0.243, "mean_absolute_difference_as_percent_of_the_mean_size": 1.9, "mean_absolute_difference_in_changes_between_members_as_percent_of_their_mean_size": 16.0}, "B2GP-PLYP-D3(BJ) against ωB97M-V": {"on_each_member's_sign": {"agree": 3, "disagree": 0}, "on_each_pair's_order": {"agree": 3, "disagree": 0}, "mean_difference": -0.01, "mean_absolute_difference_as_percent_of_the_mean_size": 0.2, "mean_absolute_difference_in_changes_between_members_as_percent_of_their_mean_size": 6.0}, "CCSD(T) against ωB97M-V": {"on_each_member's_sign": {"agree": 3, "disagree": 0}, "on_each_pair's_order": {"agree": 3, "disagree": 0}, "mean_difference": 0.0667, "mean_absolute_difference_as_percent_of_the_mean_size": 0.5, "mean_absolute_difference_in_changes_between_members_as_percent_of_their_mean_size": 7.0}}}, {"quantity": "the threshold at 0 K of dissociative attachment, with the electron on what remains, in eV", "methods_and_checks": ["A threshold is the least energy that an electron has to bring for the parts at rest, with no barrier or resonance calculated, and a negative one means that the step gives out energy. Single points in PySCF, in a triple-zeta basis with diffuse functions (quadruple zeta for CCSD(T)), on ωB97X-D3(BJ) structures, with a shared spin–orbit shift and, unless the value is vertical, zero-point energy. A member may never have been made. Each ion has the lowest form that any start reached. Other isomers weren't searched for, and may lie lower. Thresholds of attachment aren't checked against measurements."], "members": [{"member": "e⁻ + SiFCl → SiF⁻ + Cl", "ωB97M-V": 4.0, "PBE0-D3(BJ)": 3.65, "r²SCAN-D4": 3.62, "B2GP-PLYP-D3(BJ)": 3.81, "CCSD(T)": 3.79}, {"member": "e⁻ + SiHFCl → SiHF⁻ + Cl", "ωB97M-V": 2.65, "PBE0-D3(BJ)": 2.69, "r²SCAN-D4": 2.78, "B2GP-PLYP-D3(BJ)": 2.72, "CCSD(T)": 2.64}, {"member": "e⁻ + SiH2FCl → SiH2F⁻ + Cl", "ωB97M-V": 3.41, "PBE0-D3(BJ)": 3.41, "r²SCAN-D4": 3.48, "B2GP-PLYP-D3(BJ)": 3.48, "CCSD(T)": 3.43}], "agreement": {"margin": 0.05, "all methods": {"on_each_member's_sign": {"agree": 3, "disagree": 0}, "on_each_pair's_order": {"agree": 3, "disagree": 0}}, "PBE0-D3(BJ) against ωB97M-V": {"on_each_member's_sign": {"agree": 3, "disagree": 0}, "on_each_pair's_order": {"agree": 3, "disagree": 0}, "mean_difference": -0.103, "mean_absolute_difference_as_percent_of_the_mean_size": 3.9, "mean_absolute_difference_in_changes_between_members_as_percent_of_their_mean_size": 28.9}, "r²SCAN-D4 against ωB97M-V": {"on_each_member's_sign": {"agree": 3, "disagree": 0}, "on_each_pair's_order": {"agree": 3, "disagree": 0}, "mean_difference": -0.06, "mean_absolute_difference_as_percent_of_the_mean_size": 5.8, "mean_absolute_difference_in_changes_between_members_as_percent_of_their_mean_size": 37.8}, "B2GP-PLYP-D3(BJ) against ωB97M-V": {"on_each_member's_sign": {"agree": 3, "disagree": 0}, "on_each_pair's_order": {"agree": 3, "disagree": 0}, "mean_difference": -0.0167, "mean_absolute_difference_as_percent_of_the_mean_size": 3.3, "mean_absolute_difference_in_changes_between_members_as_percent_of_their_mean_size": 19.3}, "CCSD(T) against ωB97M-V": {"on_each_member's_sign": {"agree": 3, "disagree": 0}, "on_each_pair's_order": {"agree": 3, "disagree": 0}, "mean_difference": -0.0667, "mean_absolute_difference_as_percent_of_the_mean_size": 2.4, "mean_absolute_difference_in_changes_between_members_as_percent_of_their_mean_size": 17.0}}}]}